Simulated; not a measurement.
{"formula": "BiZnF6", "space_group": "R-3", "property": "orbital make-up of the electronic states", "method": {"name": "r²SCAN, with Löwdin's projections of the states", "program": "our DFT code", "known_error": "In our tests on 61 crystals, our DFT code and VASP agreed within 0.05 eV on a centre and 1 point on a share nine times in ten, but another choice of orbitals often changes a share by 10 to 60% of itself, and typically moves a centre by 0.1 eV, or by 0.3 for an early metal's d and 0.7 for a metal's p."}, "notes": ["Our DFT code projects the states on free atoms' orbitals, made orthogonal by Löwdin's method, and our own script averages over energy, so counts and shares are approximate.", "A shell's centre is the mean energy of the middle 80% of its filled states, over all its element's atoms, and its marks are the means around their 10% and 90% points. Its count includes its share of the bonds, so a formally empty shell has one too.", "What a shell has below the lowest energy that is counted, as in the 2s bands of N, O and F, is left out, so its count can be short.", "In our tests against measurement (in arXiv:1505.05245 and arXiv:2007.11150), r²SCAN put the d states of Zn and Cd 1.6 to 3.2 eV too high.", "Energies are from the Fermi level, and states are counted down to −12 eV, or −17 for Bi 6s and Zn 3d. A shell may have gaps between its marks, so its centre is a mean and needn't be a level. Weight in a distant band can pull a mark far out, and the centre too.", "Densities of states are of both spins, and are converged to about 5%, except beside narrow peaks and in dips. Those at the Fermi level are averaged over about 0.1 eV, so beside a steep edge they take in its tail.", "The rest of the states lies in shells that aren't named, such as most elements' outer s, or in no orbital, as between the atoms. Most metals' empty p shells aren't projected on, so their neighbours' counts and shares take in part of that weight.", "These states are calculated without spin–orbit coupling, which would split Bi 6p."], "caution": "The crystal's structure or ground state is in some doubt; see the notes after the results.", "structure": {"cell": {"a": 5.444, "c": 14.412}, "sites": [["Bi", "3a", 0, 0, 0], ["Zn", "3b", 0, 0, 0.5], ["F", "18f", 0.0145, 0.3961, 0.2469]], "relaxed_in": "r²SCAN", "starting_structure": "a calculated one from the Materials Project"}, "values": {"filled_shells": {"Bi 6s": {"electrons_per_atom": 1.5, "centre_eV": -8.03, "lower_mark_eV": -10.0, "upper_mark_eV": -0.3}, "Bi 6p": {"electrons_per_atom": 0.8, "centre_eV": -5.15, "lower_mark_eV": -6.4, "upper_mark_eV": -3.2}, "Zn 3d": {"electrons_per_atom": 9.9, "centre_eV": -4.33, "lower_mark_eV": -5.9, "upper_mark_eV": -2.2}, "F 2p": {"electrons_per_atom": 5.6, "centre_eV": -3.61, "lower_mark_eV": -5.9, "upper_mark_eV": -2.4}}, "states_at_the_fermi_level_per_eV_per_atom": 0.27, "mean_states_per_eV_per_atom_in_ranges_from_the_fermi_level": {"−1.5 to 0 eV": 0.083, "−0.3 to 0 eV": 0.24, "0 to 0.3 eV": 0.3, "0 to 1.5 eV": 0.083}, "shares_at_the_fermi_level_percent": {"F 2p": 61, "Bi 6s": 31, "Zn 3d": 5, "the rest": 3}, "states_at_the_fermi_level_per_eV_per_atom_of_its_element": {"Bi 6s": 0.68, "Bi 6p": 0.008, "Zn 3d": 0.1, "F 2p": 0.22}}, "ground_state": {"method": "r²SCAN", "program": "our DFT code", "energy_above_hull_meV_per_atom": 53, "magnetic_order": "none"}, "notes_on_the_results": {"notes": ["Within 1.5 eV of the Fermi level the density of states, per eV and atom and averaged over about 0.1 eV, is highest (0.31) at +0.25 eV. It stays above half of that from −0.33 to +0.42 eV. Within 1.5 eV of the Fermi level it is lowest (0.000) at the upper end of that range.", "The remaining notes are on the crystal's structure and ground state.", "By the formula's charges, its Bi has a partly filled s shell, so in the real crystal those ions may split into two valences and open a gap. In our tests BaBiO₃, SrBiO₃ and BiO₂ were metals with one Bi site, but had gaps in lower forms with two."]}, "run_times": {"this_property": ["Our DFT code, r²SCAN single point with density of states (8 atoms, 8×8×8 k-mesh, 15×15×15 k-mesh for the density of states): 19 s on 16 vCPUs (AMD EPYC)."]}}